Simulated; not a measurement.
{"formula": "Sc4Pd2AuGa", "space_group": "R-3m", "property": "plasma frequency and Fermi velocity", "method": {"name": "r²SCAN", "program": "The DFT code and BoltzTraP2 26.3.1", "known_error": "In our tests on 28 metals, its plasma frequencies missed the measured ones by 13% in the median and were mostly too high, most of all in the magnets Fe and FeSn, at 1.7 and 2.6 times the measured."}, "notes": ["BoltzTraP2 interpolated the bands from 1030 irreducible k-points. The sums over the Fermi surface are at 300 K, without spin–orbit coupling. The plasma frequency is Drude's, unscreened. All electrons are taken to have one mean free path λ, which isn't calculated. Correlations that make electrons heavier are left out."], "structure": {"cell": {"a": 4.703, "c": 23.224}, "sites": [["Sc", "6c", 0, 0, 0.1239], ["Sc", "6c", 0, 0, 0.3751], ["Pd", "6c", 0, 0, 0.2437], ["Au", "3a", 0, 0, 0], ["Ga", "3b", 0, 0, 0.5]], "relaxed_in": "r²SCAN", "starting_structure": "a calculated one from the Alexandria database"}, "values": {"plasma_frequency_eV": 4.69, "rms_fermi_velocity_1e5_m_per_s": 4.97, "resistivity_times_mean_free_path_1e-16_ohm_m2": 11.6, "lowest_plasma_frequency_eV": 4.3, "highest_plasma_frequency_eV": 4.87, "resistivity_times_mean_free_path_along_best_axis_1e-16_ohm_m2": 11.0, "resistivity_times_mean_free_path_along_worst_axis_1e-16_ohm_m2": 13.2}, "ground_state": {"method": "r²SCAN", "program": "dft", "energy_above_hull_meV_per_atom": 5, "magnetic_order": "none"}, "notes_on_the_results": {"notes": ["The plasma frequency is 4.87 eV in the ab plane and 4.30 along c, with a root mean square of 4.69. On their own k-mesh, these sums have 0.63 states per eV and atom at the Fermi level.", "The resistivity times λ is 11.0 × 10⁻¹⁶ Ω m² in the ab plane and 13.2 along c, with a harmonic mean of 11.6."]}, "run_times": {"this_property": ["r²SCAN single point with band energies, 2 runs (8 atoms, 338 k-points): 18 s (bands at 58 k-points) and 27 s (bands at 144 k-points) on 4 vCPUs (AMD EPYC).", "r²SCAN single point with band energies, 5 runs (8 atoms, 338 k-points): from 13 s (bands at 320 k-points) to 22 s (bands at 1,030 k-points) on 16 vCPUs (AMD EPYC), summing to 84 s.", "BoltzTraP2, band interpolation and Boltzmann transport, 4 runs (8 atoms, 5 bands): from 4 s (58 irreducible k-points) to 8 s (1,030 irreducible k-points) on 4 vCPUs (AMD EPYC), summing to 20 s.", "Together these used 27 vCPU-minutes."]}}